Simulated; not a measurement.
{"formula": "NaLiYCl5", "space_group": "C2/c", "property": "effective masses", "method": {"name": "r²SCAN+rVV10 without spin–orbit coupling or phonons, as the bare bands' conductivity masses, averaged over each edge's carriers at 300 K", "program": "The DFT code and BoltzTraP2 26.3.1", "known_error": "We have no test on bands as narrow as its holes', whose masses depend strongly on the functional, and whose real carriers often hop as small polarons, while in our tests the electrons' masses of 12 semiconductors were 8% off HSE06's."}, "notes": ["A carrier's mass is the harmonic mean over directions.", "The distance to the next band is the least at one k-point, among the states within 0.1 eV of the edge.", "Values are capped at 50 mₑ. A heavier mass is only rough, and the interpolation's noise can make it far too light.", "The remaining notes are on the crystal's structure and ground state.", "The gap of a halide in r²SCAN+rVV10 is typically 25 to 35% too narrow, by our tests."], "caution": "Some of these results are doubtful; see the notes after them.", "structure": {"cell": {"a": 8.064, "b": 11.671, "c": 9.474, "beta": 111.78}, "sites": [["Na", "4e", 0, 0.3824, 0.25], ["Li", "4e", 0, 0.6944, 0.25], ["Y", "4a", 0, 0, 0], ["Cl", "4e", 0, 0.1036, 0.25], ["Cl", "8f", 0.1521, 0.1867, 0.6431], ["Cl", "8f", 0.1725, 0.4284, 0.9466]], "relaxed_in": "r²SCAN+rVV10", "starting_structure": "a calculated one from the Alexandria database"}, "values": {"electron_mass_mₑ": 2.0, "electron_masses_by_direction_mₑ": {"at 7° from c": 0.82, "at 7° from the normal to the bc plane": 3.6, "along b": "over 50"}, "electron_density_of_states_mass_mₑ": 4.5, "effective_density_of_conduction_states_at_300_K_per_cm3": 2.4e+20, "conduction_bottom_at": "Γ", "distance_to_the_next_conduction_band_eV": 0.03, "hole_mass_mₑ": 4.7, "hole_masses_by_direction_mₑ": {"at 8° from [10−1]": 3.7, "along b": 5.0, "at 17° from [101]": 5.7}, "hole_density_of_states_mass_mₑ": 8.0, "effective_density_of_valence_states_at_300_K_per_cm3": 5.6e+20, "valence_top_at": "Γ", "distance_to_the_next_valence_band_eV": 0.0}, "ground_state": {"method": "r²SCAN+rVV10", "program": "dft", "energy_above_hull_meV_per_atom": 41, "magnetic_order": "none"}, "notes_on_the_results": {"notes": ["Electrons, whose edge lies at Γ: 0.82 mₑ at 7° from c, 3.56 at 7° from the normal to the bc plane and 100 along b, with a harmonic mean of 1.99. Their density-of-states mass, with all bands and valleys, is 4.48 mₑ. At the edge's own wavevector, the next band lies 0.06 eV higher. Among the states within 0.1 eV of the edge, that vertical distance falls to about 0.03 eV.", "A check of the slopes at some points suggests that the interpolation makes the holes about 9% too heavy."]}, "run_times": {"this_property": ["r²SCAN+rVV10 single point with band energies, 6 runs (16 atoms, 24 k-points): from 5 s (bands at 27 k-points) to 32 s (bands at 261 k-points) on 16 vCPUs, summing to 2.0 min.", "r²SCAN+rVV10 single point with band energies (16 atoms, 24 k-points, bands at 1 k-point): 16 s on 4 vCPUs (Intel Xeon).", "BoltzTraP2, band interpolation and Boltzmann transport (16 atoms, 15 bands, 591 irreducible k-points): 46 s on 4 vCPUs (AMD EPYC).", "Together these used 36 vCPU-minutes."]}}